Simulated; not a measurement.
{"formula": "LiGaSi2O6", "space_group": "C2/c", "property": "elastic stiffness", "method": {"name": "r²SCAN, from the stresses under strains of about 1% with the atoms relaxed, at 0 K", "program": "dft", "known_error": "In our tests of r²SCAN on semiconductors and insulators without moments, the bulk modulus was typically 6% from the measured one (167 crystals), and the shear modulus 4%, mostly too high (57)."}, "notes": ["The constants are the independent ones, in Voigt's notation, with x along a and y in the plane of a and b.", "The first three moduli are a polycrystal's, as Hill's means of Reuss's and Voigt's bounds, and they give the sound speeds and the Debye temperature. The hydrostatic bulk modulus is a single crystal's, in the limit of zero pressure. The minimum conductivity is Cahill's estimate of what vibrations alone would carry in the same solid fully disordered, at high temperature, and isn't the crystal's.", "An elastically stable crystal can still have unstable vibrations.", "The remaining notes are on the crystal's structure and ground state.", "The gap in r²SCAN is typically 20 to 30% too narrow, by our tests."], "values": {"bulk_modulus_GPa": 130, "shear_modulus_GPa": 70.1, "young_modulus_GPa": 178, "poisson_ratio": 0.27, "elastically_stable": true, "elastic_constants_GPa": {"C11": 197, "C12": 86.1, "C13": 84.0, "C22": 181, "C23": 96.1, "C33": 300, "C44": 88.7, "C55": 79.3, "C66": 61.4, "C15": 32.3, "C25": 9.8, "C35": -10.1, "C46": 7.4}, "density_g_per_cm3": 3.74, "hydrostatic_bulk_modulus_GPa": 126, "bulk_modulus_bounds_GPa": [126, 134], "shear_modulus_bounds_GPa": [66.8, 73.3], "universal_anisotropy_index": 0.56, "bulk_over_shear_modulus": 1.86, "young_moduli_along_x_y_z_GPa": [139, 130, 233], "linear_compressibilities_along_x_y_z_per_TPa": [3.33, 3.36, 1.27], "longitudinal_sound_speed_km_per_s": 7.73, "transverse_sound_speed_km_per_s": 4.33, "mean_sound_speed_km_per_s": 4.82, "debye_temperature_K": 662, "minimum_lattice_thermal_conductivity_W_per_m_K": 1.9}, "structure": {"cell": {"a": 9.563, "b": 8.594, "c": 5.274, "beta": 110.34}, "sites": [["Li", "4e", 0, 0.243, 0.25], ["Ga", "4e", 0, 0.5987, 0.25], ["Si", "8f", 0.2026, 0.0912, 0.7383], ["O", "8f", 0.114, 0.4159, 0.1444], ["O", "8f", 0.133, 0.2616, 0.6707], ["O", "8f", 0.1432, -0.0034, 0.4537]], "relaxed_in": "r²SCAN", "starting_structure": "a measured one from the Crystallography Open Database"}, "ground_state": {"method": "r²SCAN", "program": "dft", "energy_above_hull_meV_per_atom": 13, "magnetic_order": "none"}, "run_times": {"this_property": ["r²SCAN relaxation in a fixed cell for the elastic constants, 9 runs (20 atoms, 96 k-points): from 7 s (1 step) to 22 s (6 steps) on 16 vCPUs (AMD EPYC), summing to 2.4 min."]}}